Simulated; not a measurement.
{"material": "Ni₂Al₃ with Co on 3 of 8 Ni sites and Sn on 5 of 12 Al sites", "family": "alloyed compounds of solder joints and wire bonds", "design": {"compound": "Ni2Al3", "pad_additive": "Co", "pad_percent": 40, "solder_additive": "Sn", "solder_percent": 40}, "formula": "Ni5Co3Al7Sn5", "started_from": "a structure of the plain compound from a list of calculated crystals, which a learned potential may have relaxed", "space_group_of_that_start": "P-3m1", "method": "r²SCAN, at 0 K, with the cell and atoms relaxed and without spin–orbit coupling", "check_against_measurements": {"summary": "For plain compounds the change of volume passed its check against diffraction, where differences between two missed by 1.6 percentage points (root mean square, 106 crystals), or 2.1 for those of Fe and Co (19). So did an additive's effect on it in alloys without Fe or Co, missing by 0.8 in 10 series. The heat was compared with calorimetry on 52 crystals, and on 11 additions, whose effects it missed by 3.7 kJ for each mole of atoms, against a bar of 2.5, and the energy above rivals is unchecked.", "properties": {"change of volume": {"bar": "missed, with an error in an additive's effect of 1.01 percentage points in alloys with Fe or Co, the only ones that missed, against a bar of 1 and 1.7 for predicting no change", "least_change_taken_as_resolved": "2.2 percentage points"}, "heat of reaction": {"bar": "missed, with an error in a change of 11 kJ for each mole of atoms, against a bar of 8 and 27 for predicting no change", "least_change_taken_as_resolved": "11.1 kJ/mol of atoms"}}}, "warnings": "The compound is in the lowest of the ordered structures that were tried, which isn't always the one that is known, and it may form only when hot or under pressure. Most measured compounds of Cu, Ni, Fe and Co give out more heat than is calculated, so a positive heat needn't mean that one doesn't form. The rivals are the elements and a list of binary compounds, calculated in the same way, with no solid solutions or ternary compounds. Phonons aren't tested.", "volume_change_on_forming_from_the_solid_elements_percent": -9.88, "heat_of_formation_kJ_per_mole_of_atoms": -36.97, "energy_above_its_rivals_kJ_per_mole_of_atoms": 7.57, "rivals_lowest_mixture_by_shares_of_the_atoms": {"Sn": 0.183, "CoAl": 0.3, "Ni3Sn4": 0.117, "NiAl": 0.4}, "largest_move_of_an_atom_on_relaxing_angstrom": 0.15, "largest_strain_of_the_cells_shape_percent": 0.8, "keeps_its_structure_and_lies_within_5_kJ_of_its_rivals_beyond_its_plain_compounds_excess": false, "volume_cubic_angstrom_per_atom": 15.035, "density_g_per_cm3": 6.918, "structure_before_relaxing": {"cell_angstrom": [[5.0413, -4.1433, 0.0], [5.0413, 4.1433, 0.0], [-5.0413, 0.0, 7.1764]], "symbols": ["Al", "Al", "Sn", "Co", "Co", "Al", "Al", "Sn", "Ni", "Ni", "Al", "Sn", "Sn", "Ni", "Co", "Al", "Al", "Sn", "Ni", "Ni"], "fractional_positions": [[-0.0, -0.0, 0.0], [0.49035, 0.49035, 0.33333], [0.00965, 0.50965, 0.16667], [0.23981, 0.23981, 0.33333], [0.26019, 0.76019, 0.16667], [0.5, -0.0, 0.5], [0.99035, 0.49035, 0.83333], [0.50965, 0.50965, 0.66667], [0.73981, 0.23981, 0.83333], [0.76019, 0.76019, 0.66667], [0.5, 0.5, 0.0], [0.99035, 0.99035, 0.33333], [0.50965, 0.00965, 0.16667], [0.73981, 0.73981, 0.33333], [0.76019, 0.26019, 0.16667], [0.0, 0.5, 0.5], [0.49035, 0.99035, 0.83333], [0.00965, 0.00965, 0.66667], [0.23981, 0.73981, 0.83333], [0.26019, 0.26019, 0.66667]]}, "structure_after_relaxing": {"cell_angstrom": [[5.0866, -4.1302, -0.0045], [5.0866, 4.1302, -0.0045], [-5.093, 0.0, 7.161]], "symbols": ["Al", "Al", "Sn", "Co", "Co", "Al", "Al", "Sn", "Ni", "Ni", "Al", "Sn", "Sn", "Ni", "Co", "Al", "Al", "Sn", "Ni", "Ni"], "fractional_positions": [[-0.01273, -0.01273, 0.00075], [0.49961, 0.49961, 0.33105], [0.01923, 0.49222, 0.1602], [0.24224, 0.24224, 0.33665], [0.26156, 0.75572, 0.16372], [0.49453, -0.00731, 0.49721], [1.00125, 0.50596, 0.83654], [0.5117, 0.5117, 0.66361], [0.73401, 0.23794, 0.8305], [0.76184, 0.76184, 0.66561], [0.48734, 0.48734, 0.00396], [0.99255, 0.99255, 0.33083], [0.49222, 0.01923, 0.1602], [0.73792, 0.73792, 0.33591], [0.75572, 0.26156, 0.16372], [-0.00731, 0.49453, 0.49721], [0.50596, 1.00125, 0.83654], [0.01916, 0.01916, 0.68228], [0.23794, 0.73401, 0.8305], [0.26526, 0.26526, 0.67302]]}, "additives_sites": "One ordered arrangement, the lowest that the learned potential PET-MAD found on relaxing candidates. It also gave the starting volume.", "run_times": ["search of arrangements with the learned potential PET-MAD (20 atoms): 105 s on 16 vCPUs (AMD EPYC).", "r²SCAN relaxation of the cell, 2 runs (20 atoms): 363 to 823 s each on 16 vCPUs (AMD EPYC, Intel Xeon).", "r²SCAN bands in the DFT code (20 atoms): 82 s on 16 vCPUs (AMD EPYC)."]}